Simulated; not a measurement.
{"formula": "ZnAlPSe", "space_group": "R3m", "property": "Seebeck coefficient against doping and temperature", "of": {"carriers": "holes"}, "method": {"name": "Boltzmann equation at a constant relaxation time, on r²SCAN's bands with spin–orbit coupling", "program": "The DFT code and BoltzTraP2 26.3.1"}, "notes": ["BoltzTraP2 interpolated the bands from 343 k-points that symmetry leaves distinct, and misses further points near the edges by about 1 meV.", "Each mass is that of one parabolic band with as many holes and the same conductivity or Seebeck coefficient.", "The values without an axis are for grains of all orientations side by side.", "While one sign of carrier conducts, the coefficient depends on how the relaxation time changes with energy, and not on its length. The second set of values has scattering in proportion to the density of states, which in doped crystals missed measurements by more, nearly always falling short, and sometimes had the wrong sign.", "Doping only moves the Fermi level in the static crystal's bands, which is crude at 10²¹ per cm³. Phonon drag and polarons are left out, and whether the crystal can be so doped or so heated isn't calculated.", "The remaining notes are on the crystal's structure and ground state.", "The gap in r²SCAN is typically 20 to 30% too narrow, by our tests."], "caution": "Some of these results are doubtful; see the notes after them.", "values": {"net_doping_per_cm3": [1e+18, 1e+19, 1e+20, 1e+21], "seebeck_coefficient_microvolt_per_K": {"300 K": [509, 318, 158, 61], "600 K": [640, 443, 256, 111], "900 K": [711, 513, 320, 151]}, "seebeck_coefficient_with_scattering_by_density_of_states_microvolt_per_K": {"300 K": [391, 207, 86, 33], "600 K": [534, 339, 168, 64], "900 K": [615, 418, 232, 94]}, "seebeck_coefficient_by_axis_microvolt_per_K": {"a": {"300 K": [499, 309, 152, 59], "600 K": [633, 436, 251, 109], "900 K": [706, 508, 315, 149]}, "c": {"300 K": [542, 347, 171, 64], "600 K": [658, 460, 270, 115], "900 K": [723, 525, 330, 155]}}, "conductivity_over_relaxation_time_1e18_per_ohm_m_s": {"300 K": [0.039, 0.38, 3.6, 34], "600 K": [0.036, 0.36, 3.5, 34], "900 K": [0.035, 0.35, 3.5, 34]}, "conductivity_over_relaxation_time_by_axis_1e18_per_ohm_m_s": {"a": {"300 K": [0.045, 0.44, 4.0, 35], "600 K": [0.039, 0.39, 3.7, 35], "900 K": [0.036, 0.36, 3.6, 34]}, "c": {"300 K": [0.027, 0.27, 3.0, 33], "600 K": [0.03, 0.3, 3.1, 33], "900 K": [0.032, 0.32, 3.2, 33]}}, "fermi_level_below_the_valence_band_top_eV": {"300 K": [-0.07, -0.01, 0.07, 0.24], "600 K": [-0.23, -0.11, 0.02, 0.23], "900 K": [-0.41, -0.23, -0.04, 0.21]}, "conductivity_mass_in_electron_masses": {"300 K": [0.73, 0.74, 0.78, 0.82], "600 K": [0.79, 0.79, 0.8, 0.82], "900 K": [0.81, 0.81, 0.81, 0.83]}, "seebeck_mass_in_electron_masses": {"300 K": [1.1, 1.2, 1.4, 2.1], "600 K": [1.6, 1.6, 1.7, 2.0], "900 K": [1.8, 1.8, 1.8, 2.0]}, "highest_power_factor_over_relaxation_time_1e10_W_per_m_K2_s": {"300 K": 13, "600 K": 42, "900 K": 77}, "doping_at_that_power_factor_per_cm3": {"300 K": 1e+21, "600 K": 1e+21, "900 K": 1e+21}, "seebeck_coefficient_at_that_power_factor_microvolt_per_K": {"300 K": 61, "600 K": 111, "900 K": 151}, "with_a_coefficient_of_at_least_100_microvolt_per_K": {"highest_power_factor_over_relaxation_time_1e10_W_per_m_K2_s": {"300 K": 11}, "doping_at_that_power_factor_per_cm3": {"300 K": 3e+20}, "seebeck_coefficient_at_that_power_factor_microvolt_per_K": {"300 K": 100}}, "gap_of_these_bands_eV": 2.41}, "structure": {"cell": {"a": 3.924, "c": 19.337}, "sites": [["Zn", "3a", 0, 0, 0], ["Al", "3a", 0, 0, 0.4908], ["P", "3a", 0, 0, 0.1207], ["Se", "3a", 0, 0, 0.617]], "relaxed_in": "r²SCAN", "starting_structure": "a calculated one, made by putting other elements into a structure from the Materials Project or the Crystallography Open Database and relaxing it with the learned potential PET-OMat"}, "ground_state": {"method": "r²SCAN", "program": "dft", "energy_above_hull_meV_per_atom": 9, "magnetic_order": "none"}, "notes_on_the_results": {"notes": ["The bands have a gap of 2.41 eV, against a gap of 2.49 eV without spin–orbit coupling.", "Within 0.3 eV of their top, the valence bands have maxima at Γ (one valley), at Γ (one valley, 0.04 eV lower) and at Γ (one valley, 0.23 eV lower).", "The highest power factor is sought among the dopings of 10¹⁷ to 10²¹ per cm³ that give the coefficient the carriers' own sign, and leave the Fermi level within 0.5 eV of the gap. At 300, 600 and 900 K it is still rising at one of those limits. At 300 K its coefficient is under 100 μV/K in size, so the carriers' own conduction of heat would leave a poor thermoelectric."], "on_the_method": {"known_error": "In our only tests with gaps over 1 eV in r²SCAN, on three oxides and TiCoSb, whose gaps reach 2.2 eV, it fell short of all 14 measured coefficients, typically by a third."}}, "run_times": {"this_property": ["r²SCAN+SOC single point with band energies (4 atoms, 108 k-points, bands at 58 k-points): 16 s on 4 vCPUs (AMD EPYC).", "r²SCAN+SOC single point with band energies, 2 runs (4 atoms, 108 k-points): 15 s (bands at 167 k-points) and 15 s (bands at 154 k-points) on 16 vCPUs (AMD EPYC).", "BoltzTraP2, band interpolation and Boltzmann transport (4 atoms, 16 bands, 343 irreducible k-points): 10 s on 4 vCPUs (AMD EPYC).", "BoltzTraP2, band interpolation and search for valleys (4 atoms, 16 bands, 343 irreducible k-points): 6 s on 4 vCPUs (AMD EPYC).", "Together these used 10 vCPU-minutes."]}}